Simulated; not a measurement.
{"formula": "Tl3TiF6", "space_group": "Immm", "property": "effective masses", "method": {"name": "r²SCAN+U without spin–orbit coupling or phonons, as the bare bands' conductivity masses, averaged over each edge's carriers at 300 K", "program": "The DFT code and BoltzTraP2 26.3.1"}, "notes": ["A carrier's mass is the harmonic mean over directions.", "The distance to the next band is the least at one k-point, among the states within 0.1 eV of the edge.", "A density-of-states mass is that of one band with both spins which would hold as many carriers.", "Spin–orbit coupling on its heavy atoms can change the masses markedly.", "The moments are held in their order, which a real crystal may have lost at 300 K. Another order, even of nearly the same energy, can halve or double a heavy mass.", "Values are capped at 50 mₑ. A heavier mass is only rough, and the interpolation's noise can make it far too light.", "These masses can depend strongly on the U, and with the same U two codes differed by a quarter in one of our tests. Real carriers in such a crystal may hop as small polarons, which are left out.", "Coordinates of k are in the reciprocal axes of the conventional cell.", "The remaining notes are on the crystal's structure and ground state.", "In our tests on five chlorides and bromides, the gap in r²SCAN with a U was up to 1.5 eV too narrow. We have tested no fluoride, whose gap may be several eV too narrow.", "With spin–orbit coupling a gap in r²SCAN+U is usually too narrow, so it needn't be nearer the real one than the gap without.", "r²SCAN+U can choose the wrong magnetic order, or give one to a crystal that really has none.", "A U can give moments to a compound with one d electron that really has none, as it does the metal SrVO₃, and VO₂, whose ions really pair.", "With a U, an order of the d orbitals can distort a crystal far more than it really does."], "caution": "Some of these results are doubtful; see the notes after them.", "structure": {"cell": {"a": 5.97, "b": 7.056, "c": 9.308}, "sites": [["Tl", "2a", 0, 0, 0], ["Tl", "4j", 0.5, 0, 0.2869], ["Ti", "2c", 0.5, 0.5, 0], ["F", "4i", 0, 0, 0.2856], ["F", "8n", 0.2518, 0.3158, 0]], "relaxed_in": "r²SCAN+U (U = 1.4 eV on Ti)", "starting_structure": "a calculated one from the Materials Project"}, "values": {"electron_mass_mₑ": 0.7, "electron_masses_by_direction_mₑ": {"along c": 0.6, "along a": 0.62, "along b": 0.98}, "electron_density_of_states_mass_mₑ": 1.4, "effective_density_of_conduction_states_at_300_K_per_cm3": 4e+19, "conduction_bottom_at": "near k = (0.67, 0.2, 0)", "distance_to_the_next_conduction_band_of_its_spin_eV": 0.34, "distance_to_the_conduction_bottom_of_the_other_spin_eV": 0.02, "hole_mass_mₑ": 23, "hole_masses_by_direction_mₑ": {"along a": 14, "along c": 24, "along b": "over 50"}, "hole_density_of_states_mass_mₑ": 15, "effective_density_of_valence_states_at_300_K_per_cm3": 1.4e+21, "valence_top_at": "near k = (0.69, 0, 0)", "distance_to_the_next_valence_band_of_its_spin_eV": 2.8, "distance_to_the_valence_top_of_the_other_spin_eV": 2.88}, "ground_state": {"method": "r²SCAN+U", "program": "dft", "energy_above_hull_meV_per_atom": 51, "magnetic_order": "ferromagnetic", "kind_of_order_is_decided_in_this_method": false}, "notes_on_the_results": {"notes": ["The valence band comes within 0.02 eV of its top at a point near k = (0.67, 0.2, 0) too.", "Holes, whose edge lies at a point near k = (0.69, 0, 0): 14.2 mₑ along a, 24.5 along c and 54 along b, with a harmonic mean of 23.2. Their band comes within 0.02 eV of that edge at a point near k = (0.67, 0.2, 0), where the gap counts as direct. Their density-of-states mass, that of one band with both spins which would hold as many carriers as all their valleys do, is 14.9 mₑ. At the edge's own wavevector, the next band of its spin lies 3.38 eV lower. Among the states within 0.1 eV of the edge, that vertical distance falls to about 2.80 eV. The other spin's edge lies about 2.88 eV lower.", "HSE06 puts the valence top at zone-boundary point k = (0.5, 0.5, 0), so the holes' masses may differ from these.", "The remaining notes are on the crystal's structure and ground state.", "The crystal's relaxation began in space group Fm-3m with 10 atoms in the primitive cell, and didn't keep that symmetry.", "Another structure of this formula, one from the Materials Project in space group Immm too but with its atoms arranged differently, lies 6 meV per atom below the crystal.", "The magnetic order is undecided, since the lowest states are too close to rank with confidence."], "on_the_method": {"known_error": "We have no test on magnets or on bands as narrow as its holes', whose masses depend strongly on the functional and the U, and whose real carriers often hop as small polarons."}}, "run_times": {"this_property": ["r²SCAN+U single point with band energies, 5 runs (10 atoms, 240 k-points, spin-polarised): from 10 s (bands at 54 k-points) to 24 s (bands at 320 k-points) on 16 vCPUs (AMD EPYC), summing to 92 s.", "r²SCAN+U single point with band energies (10 atoms, 240 k-points, bands at 2 k-points, spin-polarised): 16 s on 4 vCPUs (AMD EPYC).", "BoltzTraP2, band interpolation and Boltzmann transport (10 atoms, 5 bands, 504 irreducible k-points): 7 s on 4 vCPUs (AMD EPYC).", "Together these used 26 vCPU-minutes."]}}